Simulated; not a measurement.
{"formula": "C8H12Cl3N5Os", "space_group": "C2/c", "property": "effective masses", "method": {"name": "r²SCAN+rVV10 without spin–orbit coupling or phonons, as the bare bands' conductivity masses, averaged over each edge's carriers at 300 K", "program": "The DFT code and BoltzTraP2 26.3.1"}, "notes": ["A carrier's mass is the harmonic mean over directions.", "The distance to the next band is the least at one k-point, among the states within 0.1 eV of the edge.", "A density-of-states mass gives the effective density of states at 300 K, and can lie under the conductivity mass where a band isn't parabolic.", "Spin–orbit coupling on its heavy atoms can change the masses markedly.", "Values are capped at 50 mₑ. A heavier mass is only rough, and the interpolation's noise can make it far too light.", "Coordinates of k are in the reciprocal axes of the conventional cell.", "The remaining notes are on the crystal's structure and ground state.", "In a crystal of molecules, the gap in r²SCAN+rVV10 was typically 35 to 45% narrower than by G₀W₀ in our tests."], "caution": "Some of these results are doubtful; see the notes after them.", "structure": {"cell": {"a": 9.885, "b": 15.028, "c": 8.66, "beta": 96.46}, "sites": [["Os", "4e", 0, 0.1751, 0.25], ["C", "8f", 0.1146, 0.3451, 0.9228], ["C", "8f", 0.1556, 0.4617, 0.1472], ["C", "8f", 0.1936, 0.4021, 0.0227], ["C", "8f", 0.2021, 0.3095, 0.8241], ["N", "4e", 0, 0.2838, 0.25], ["N", "8f", 0.1721, 0.1581, 0.1381], ["N", "8f", 0.1792, 0.1029, 0.0165], ["H", "8f", 0.0077, 0.3317, 0.9239], ["H", "8f", 0.0452, 0.4659, 0.1397], ["H", "8f", 0.0952, 0.0699, 0.9662], ["H", "8f", 0.1833, 0.2632, 0.7287], ["H", "8f", 0.1943, 0.4368, 0.2624], ["H", "8f", 0.198, 0.4719, 0.6353], ["Cl", "4e", 0, 0.0026, 0.25], ["Cl", "8f", 0.1348, 0.154, 0.4896]], "relaxed_in": "r²SCAN+rVV10", "starting_structure": "a measured one from the Crystallography Open Database"}, "values": {"electron_mass_mₑ": 5.3, "electron_masses_by_direction_mₑ": {"at 2° from [10−1]": 1.9, "at 10° from [101]": 39, "along b": "over 50"}, "electron_density_of_states_mass_mₑ": 10, "effective_density_of_conduction_states_at_300_K_per_cm3": 8.2e+20, "conduction_bottom_at": "Γ", "distance_to_the_next_conduction_band_eV": 0.0, "hole_mass_mₑ": 14, "hole_masses_by_direction_mₑ": {"at 9° from a": 7.3, "at 9° from the normal to the ab plane": 19, "along b": 33}, "hole_density_of_states_mass_mₑ": 11, "effective_density_of_valence_states_at_300_K_per_cm3": 8.8e+20, "valence_top_at": "near k = (0.55, 0.08, −0.31)", "distance_to_the_next_valence_band_eV": 0.0}, "ground_state": {"method": "r²SCAN+rVV10", "program": "dft", "energy_above_hull_meV_per_atom": 285, "magnetic_order": "none"}, "notes_on_the_results": {"notes": ["Electrons, whose edge lies at Γ: 1.87 mₑ at 2° from [10−1], 38.7 at 10° from [101] and 200 along b, with a harmonic mean of 5.30. Their density-of-states mass, with all bands and valleys, is 10.3 mₑ. At the edge's own wavevector, the next band lies 0.08 eV higher. Among the states within 0.1 eV of the edge, that vertical distance falls to zero.", "With spin–orbit coupling the conduction bottom is at a point near k = (0.5, 0, −0.5), so the electrons' masses may differ from these.", "The remaining notes are on the crystal's structure and ground state.", "Its volume ends 6% smaller than in the measured structure from which it began. The calculation leaves out thermal and zero-point expansion."], "on_the_method": {"known_error": "We have no test on crystals of molecules or on bands as narrow as its electrons' and holes', whose masses depend strongly on the functional, and whose real carriers often hop as small polarons."}}, "run_times": {"this_property": ["r²SCAN+rVV10 single point with band energies, 7 runs (58 atoms, 16 k-points): from 11 s (bands at 32 k-points) to 2.0 min (bands at 320 k-points) on 16 vCPUs, summing to 5.0 min.", "BoltzTraP2, band interpolation and Boltzmann transport (58 atoms, 6 bands, 502 irreducible k-points): 17 s on 4 vCPUs (AMD EPYC).", "Together these used 81 vCPU-minutes."]}}